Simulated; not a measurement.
{"material": "amorphous Si₃₈H₂₉C₂₁N₁₂ at 2.510 g/cm³", "family": "covalent amorphous films", "design": {"base": "Si", "second": "H", "second_percent": 29, "third": "N", "third_percent": 12, "fourth": "C", "fourth_percent": 21, "packing": 104}, "nominal_atomic_percent": {"C": 21.0, "H": 29.0, "N": 12.0, "Si": 38.0}, "method": "One cell of this glass, which learned potentials quenched from the melt and DFT then relaxed. One cell's values scatter about the glass's. Springs hindered gas molecules from forming while it was hot, and where there is Si they also hinder any O from bonding to C or H. The density is an input. So fast a quench leaves far more dangling bonds than a real film has, and the composition may really crystallise or unmix. VASP then calculated the cells in r²SCAN+rVV10 at one k-point, without spin. A cell counts as relaxed if no force is over 0.15 eV/Å. A learned potential proposes how the ions follow a strain or a field, and directions in which it slides are pinned. That can leave one cell's modulus a fifth too high. The moduli are Voigt's averages, an upper bound. Neighbours are counted within 0.4 Å of the sum of their covalent radii but not across four-membered rings, and their means are over the atoms other than hydrogen. The mean bond length averages each kind of bond's median, and leaves out bonds to hydrogen. The formation energy is from the elements' crystals and molecules, whose runs had their own cutoff and k-meshes, with no correction. The electrons' responses are plain r²SCAN's. The spectrum is of independent electrons on a finer mesh, with the empty bands raised by HSE06's shift. The index is at 633 nm, from ε∞ in a finite field, with that spectrum's dispersion. A defect's absorption can pull a cell's index below √ε∞.", "check_against_measurements": {"summary": "Against measurements on deposited films, at their measured densities, this method's mean error, and its root-mean-square error in a change, were: Young's modulus 15% high and 31% (9 cases, and 4 with no value); index 31% high and 76% (10 cases, and 7 with no value); dielectric constant κ 4% low and 23% (13 cases, and 1 with no value). Over amorphous materials of all sorts, they were 1% high and 2% for 50 bond lengths, and 1% high and 13% for 53 coordination numbers. The index did no better than predicting no change. No formation energy or thermal conductivity was compared.", "properties": {"Young's modulus": {"bar": "missed, with an error in a change of 31%, against a bar of 22% and 143% for predicting no change", "least_change_taken_as_resolved": "37%"}, "dielectric constant κ": {"bar": "missed, with an error in a change of 23%, against a bar of 15% and 40% for predicting no change", "least_change_taken_as_resolved": "27%"}, "mean bond length": {"bar": "missed, with an error in a change of 2.7% among films, against a bar of 2% and 22% for predicting no change", "least_change_taken_as_resolved": "4%"}, "mean coordination number": {"bar": "missed, with an error in a change of 13% (15% among films), against a bar of 10% and 69% for predicting no change", "least_change_taken_as_resolved": "17%"}}, "failed": {"refractive index": "an error in a change of 76%, against a bar of 3.5% and 18% for predicting no change"}}, "atoms_in_the_cell": {"C": 27, "H": 37, "N": 15, "Si": 48}, "density_g_per_cm3": 2.51, "youngs_modulus_gpa": 199.312, "mean_coordination": 3.833, "mean_bond_length_angstrom": 1.856, "formation_energy_ev_per_atom": -0.211, "pressure_gpa": -1.014, "static_dielectric_constant": 8.416, "refractive_index": 2.332, "bulk_modulus_gpa": 107.179, "shear_modulus_gpa": 83.74, "electronic_dielectric_constant": 5.157, "hse06_gap_between_levels_at_gamma_ev": 3.238, "failures": [], "structure_from_the_learned_potential": {"cubic_cell_side_angstrom": 10.83, "positions_angstrom": {"C": [[3.206, 10.036, 2.994], [1.124, 0.792, 4.61], [1.76, 2.396, 9.2], [7.719, 7.883, 5.901], [6.688, 2.587, 7.047], [3.39, 2.333, 3.27], [8.298, 0.764, 9.054], [8.572, 6.228, 8.621], [8.593, 0.017, 5.425], [8.867, 10.254, 1.036], [0.414, 10.631, 9.749], [4.688, 8.592, 5.397], [2.979, 10.799, 7.367], [5.184, 1.59, 8.973], [6.361, 10.109, 7.349], [0.098, 5.044, 10.074], [8.637, 5.101, 0.994], [5.725, 7.264, 7.999], [3.563, 2.766, 6.557], [2.564, 4.499, 0.75], [9.961, 2.266, 0.16], [0.507, 6.695, 1.683], [3.45, 7.212, 2.535], [9.246, 7.77, 3.085], [5.404, 4.649, 1.801], [4.75, 4.523, 9.144], [5.314, 0.684, 5.005]], "H": [[6.367, 10.563, 10.809], [3.073, 10.532, 10.014], [1.194, 5.614, 5.797], [0.859, 7.257, 7.529], [1.784, 7.117, 10.173], [9.56, 6.025, 5.203], [7.501, 3.051, 2.549], [3.424, 6.847, 9.178], [7.753, 1.729, 1.457], [10.383, 8.166, 5.557], [3.048, 7.763, 7.321], [9.874, 2.458, 5.215], [5.041, 8.988, 1.139], [6.024, 7.224, 1.646], [9.845, 5.126, 3.35], [4.951, 9.302, 9.574], [7.976, 3.302, 4.699], [0.923, 8.278, 3.934], [6.563, 5.969, 10.423], [2.104, 8.582, 8.917], [9.201, 4.156, 6.423], [6.362, 1.693, 0.554], [0.167, 4.0, 1.855], [2.755, 8.888, 0.41], [1.759, 5.136, 3.308], [5.376, 0.751, 2.315], [0.956, 9.357, 6.293], [9.752, 1.429, 2.804], [0.884, 3.196, 6.629], [3.626, 4.922, 3.684], [7.569, 5.175, 3.358], [2.232, 8.099, 4.991], [4.505, 0.021, 0.417], [1.47, 3.637, 4.712], [7.343, 8.179, 1.263], [4.999, 6.856, 10.72], [7.349, 1.113, 3.267]], "N": [[9.822, 3.209, 8.333], [7.492, 3.619, 9.687], [4.034, 2.481, 0.485], [4.207, 5.663, 6.27], [10.178, 8.073, 10.358], [7.522, 8.754, 9.703], [5.512, 3.703, 4.648], [0.57, 9.654, 1.837], [5.85, 6.527, 4.079], [9.363, 9.215, 7.824], [6.968, 5.212, 6.297], [2.192, 5.01, 8.184], [0.028, 0.825, 7.115], [6.859, 9.383, 3.526], [1.582, 1.309, 1.333]], "Si": [[4.353, 0.671, 3.373], [10.011, 4.988, 8.422], [0.789, 1.44, 10.563], [7.273, 4.425, 2.132], [8.982, 8.03, 9.107], [1.476, 10.734, 6.253], [4.511, 3.808, 3.274], [8.045, 8.945, 2.282], [6.707, 0.948, 7.997], [8.817, 2.468, 9.537], [3.646, 8.832, 1.573], [3.642, 4.488, 7.436], [4.325, 7.341, 6.748], [5.28, 2.405, 5.797], [1.764, 4.279, 9.758], [9.11, 1.228, 1.479], [4.337, 4.155, 0.259], [7.119, 0.139, 4.336], [4.809, 6.375, 9.331], [9.915, 10.742, 8.4], [5.088, 1.279, 10.773], [0.195, 8.2, 2.687], [1.55, 0.051, 2.635], [5.151, 6.415, 2.481], [7.749, 10.324, 10.406], [10.49, 9.622, 0.33], [9.629, 6.105, 2.271], [4.788, 10.235, 6.294], [5.61, 5.299, 5.28], [2.105, 5.869, 2.078], [3.339, 8.434, 4.082], [0.445, 2.458, 7.814], [0.453, 6.771, 10.702], [3.411, 1.668, 8.107], [9.251, 7.449, 4.944], [10.163, 4.044, 0.637], [10.09, 1.012, 5.384], [2.157, 10.036, 8.994], [2.706, 2.617, 1.523], [6.336, 8.114, 4.651], [7.841, 3.728, 6.096], [8.108, 9.552, 6.594], [7.303, 6.586, 7.227], [6.051, 3.278, 8.726], [6.092, 8.894, 8.727], [2.286, 2.419, 4.831], [0.954, 5.799, 7.242], [7.823, 5.295, 10.147]]}}, "structure_relaxed_by_dft": {"cubic_cell_side_angstrom": 10.83, "positions_angstrom": {"C": [[3.204, 10.039, 2.99], [1.142, 0.782, 4.603], [1.776, 2.391, 9.192], [7.712, 7.879, 5.907], [6.693, 2.597, 7.043], [3.387, 2.348, 3.264], [8.302, 0.769, 9.052], [8.559, 6.225, 8.634], [8.58, 0.035, 5.439], [8.867, 10.256, 1.033], [0.42, 10.623, 9.745], [4.687, 8.593, 5.386], [2.984, 10.789, 7.368], [5.189, 1.59, 8.962], [6.361, 10.106, 7.346], [0.097, 5.043, 10.079], [8.638, 5.087, 1.003], [5.711, 7.27, 8.003], [3.556, 2.765, 6.542], [2.564, 4.491, 0.759], [9.977, 2.268, 0.156], [0.501, 6.675, 1.697], [3.445, 7.22, 2.531], [9.243, 7.763, 3.089], [5.408, 4.655, 1.787], [4.751, 4.528, 9.148], [5.311, 0.694, 4.994]], "H": [[6.348, 10.55, 10.779], [3.081, 10.573, 10.028], [1.207, 5.633, 5.804], [0.883, 7.297, 7.533], [1.796, 7.127, 10.202], [9.585, 6.037, 5.208], [7.483, 3.037, 2.569], [3.406, 6.853, 9.171], [7.774, 1.75, 1.472], [10.367, 8.22, 5.549], [3.029, 7.777, 7.305], [9.889, 2.464, 5.181], [5.044, 8.998, 1.127], [6.043, 7.227, 1.642], [9.827, 5.104, 3.365], [4.929, 9.307, 9.571], [7.992, 3.292, 4.685], [0.935, 8.259, 3.937], [6.551, 5.972, 10.467], [2.155, 8.566, 8.953], [9.198, 4.166, 6.424], [6.371, 1.678, 0.549], [0.17, 4.015, 1.874], [2.744, 8.912, 0.398], [1.776, 5.109, 3.319], [5.386, 0.74, 2.31], [0.949, 9.343, 6.299], [9.784, 1.419, 2.801], [0.91, 3.182, 6.617], [3.634, 4.932, 3.681], [7.564, 5.188, 3.364], [2.225, 8.095, 5.01], [4.524, 0.005, 0.4], [1.446, 3.639, 4.727], [7.336, 8.185, 1.246], [4.983, 6.838, 10.747], [7.353, 1.122, 3.255]], "N": [[9.833, 3.21, 8.326], [7.496, 3.616, 9.694], [4.033, 2.47, 0.473], [4.2, 5.663, 6.269], [10.169, 8.062, 10.373], [7.519, 8.756, 9.696], [5.521, 3.703, 4.641], [0.567, 9.645, 1.844], [5.843, 6.526, 4.075], [9.358, 9.21, 7.832], [6.953, 5.209, 6.299], [2.182, 5.009, 8.182], [0.03, 0.818, 7.112], [6.863, 9.381, 3.527], [1.584, 1.297, 1.335]], "Si": [[4.348, 0.681, 3.36], [10.013, 4.998, 8.426], [0.805, 1.436, 10.555], [7.271, 4.417, 2.145], [8.979, 8.021, 9.112], [1.478, 10.72, 6.248], [4.515, 3.814, 3.265], [8.048, 8.941, 2.274], [6.712, 0.948, 7.99], [8.826, 2.47, 9.537], [3.642, 8.843, 1.559], [3.631, 4.48, 7.433], [4.313, 7.348, 6.741], [5.277, 2.409, 5.796], [1.769, 4.272, 9.759], [9.127, 1.233, 1.477], [4.342, 4.148, 0.255], [7.111, 0.149, 4.329], [4.793, 6.385, 9.341], [9.916, 10.739, 8.4], [5.094, 1.277, 10.765], [0.198, 8.185, 2.688], [1.541, 0.048, 2.66], [5.149, 6.423, 2.471], [7.743, 10.33, 10.402], [10.494, 9.619, 0.332], [9.624, 6.092, 2.284], [4.789, 10.235, 6.291], [5.597, 5.299, 5.277], [2.103, 5.861, 2.089], [3.324, 8.437, 4.085], [0.458, 2.458, 7.806], [0.459, 6.768, 10.718], [3.419, 1.666, 8.099], [9.248, 7.46, 4.952], [10.171, 4.042, 0.644], [10.092, 1.018, 5.381], [2.179, 10.028, 9.004], [2.706, 2.61, 1.521], [6.334, 8.111, 4.653], [7.837, 3.737, 6.078], [8.099, 9.55, 6.598], [7.289, 6.586, 7.231], [6.057, 3.283, 8.725], [6.081, 8.9, 8.728], [2.29, 2.432, 4.833], [0.957, 5.834, 7.249], [7.807, 5.299, 10.167]]}}, "run_times": ["melt and quenches on learned NEPs in LAMMPS, and an anneal on PET-MAD-S 1.6, 6 runs (123 to 127 atoms): 6,992 to 7,462 s each on 4 vCPUs (AMD EPYC).", "r²SCAN+rVV10 relaxation in VASP, 6 runs (123 to 127 atoms): 202 to 1,159 s each on 16 vCPUs (AMD EPYC, Intel Xeon).", "r²SCAN response to a field in VASP, 4 runs (123 to 127 atoms): 530 to 1,176 s each on 16 vCPUs (AMD EPYC, Intel Xeon).", "r²SCAN+rVV10 force constants in VASP, 3 runs (123 to 127 atoms): 577 to 1,035 s each on 16 vCPUs (AMD EPYC).", "r²SCAN+rVV10 elastic constants in VASP, 6 runs (123 to 127 atoms): 539 to 1,210 s each on 16 vCPUs (AMD EPYC, Intel Xeon).", "HSE06 levels in VASP, 4 runs (123 to 127 atoms): 72 to 136 s each on 16 vCPUs (AMD EPYC, Intel Xeon).", "r²SCAN optical spectrum in VASP, 4 runs (123 to 127 atoms): 389 to 690 s each on 16 vCPUs (AMD EPYC, Intel Xeon).", "r²SCAN+rVV10 force constants in VASP, with no result: 409 s on 16 vCPUs (AMD EPYC)."]}